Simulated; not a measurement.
{"formula": "La8As4Se3S", "space_group": "R-3m", "property": "electron–phonon coupling and superconductivity", "method": {"name": "Harmonic phonons and their coupling to the electrons by linear response in r²SCAN, without spin–orbit coupling, and then the isotropic Eliashberg equations, with an assumed μ* of 0.13, the conventional value (arXiv:cond-mat/9604124), which we take at the phonons' root mean square energy", "program": "dft", "known_error": "In our tests on 39 superconductors it gave 0.3 to 5.5 times the measured transition temperature, and typically 1.3 times, on 20 its λ was typically 1.5 times the value inferred from experiment, and a few metals that hardly superconduct, or don't, got transitions of up to 12 K."}, "notes": ["The mesh of phonons stands for a supercell 12 Å wide. The electrons' smearing of 0.4 eV, with which the phonons were calculated, can hide a weak charge-density wave. For the sums over the Fermi surface, the phonons and their coupling were interpolated onto a much denser mesh.", "A transition temperature of zero means that none was found down to 0.1 K."], "caution": "Some of these results are doubtful; see the notes after them.", "values": {"electron_phonon_coupling_lambda": 0.25, "lambda_by_the_element_that_moves": {"La": 0.15, "As": 0.05, "Se": 0.04, "S": 0.02}, "three_lowest_branches_share_of_lambda_percent": 3, "most_strongly_coupled_share_of_the_zone_that_gives_half_of_lambda_percent": 46, "superconducting_temperature_K": 0.0, "superconducting_temperature_at_other_mu_star_K": {"0.10": 0, "0.16": 0}, "superconducting_temperature_anisotropic_K": 0.0, "sommerfeld_coefficient_with_phonon_enhancement_mJ_per_K2_per_mol_of_formula_units": 18, "states_of_both_spins_at_fermi_level_per_eV_per_atom": 0.38, "plasma_energy_eV": 3.9, "root_mean_square_fermi_speed_1e6_m_per_s": 0.67, "coupling_weighted_logarithmic_mean_phonon_energy_meV": 15, "coupling_weighted_root_mean_square_phonon_energy_meV": 16, "lambda_times_mean_square_phonon_energy_meV2": 66, "phonon_energy_below_which_half_of_lambda_lies_meV": 14, "highest_phonon_energy_meV": 25}, "structure": {"cell": {"a": 8.638, "c": 21.116}, "sites": [["La", "6c", 0, 0, 0.2526], ["La", "18h", 0.1647, 0.8353, 0.585], ["As", "3a", 0, 0, 0], ["As", "9e", 0.5, 0, 0], ["Se", "9d", 0.5, 0, 0.5], ["S", "3b", 0, 0, 0.5]], "relaxed_in": "r²SCAN+rVV10", "starting_structure": "a calculated one from the Alexandria database"}, "ground_state": {"method": "r²SCAN+rVV10", "program": "dft", "energy_above_hull_meV_per_atom": 4, "magnetic_order": "none"}, "notes_on_the_results": {"notes": ["The values aren't for the structure given, but for the one to which it relaxes again in r²SCAN without dispersion forces, where its volume is 1.3% larger.", "With an eighth of the points on the mesh for the Fermi surface, λ comes out 3% lower. The full mesh's density of states is within 3% of the converged one. The phonons' own mesh wasn't refined. At q = (0, 0, 1.5) and q = (0.5, 0, 0.5) in the reciprocal axes of the cell that is given, where a distortion would double the primitive cell, the phonons are merely interpolated, so an instability there could be missed."]}, "run_times": {"this_property": ["r²SCAN single point (16 atoms, 3×3×3 k-mesh): 14 s on 4 vCPUs (Intel Xeon).", "r²SCAN single point (16 atoms, 6×6×6 k-mesh): 15 s on 16 vCPUs (Intel Xeon).", "r²SCAN relaxation (16 atoms, 108 k-points, 4 steps): 31 s on 16 vCPUs (Intel Xeon).", "r²SCAN DFPT electron–phonon coupling with its ground state, Boltzmann resistivity and Eliashberg equations (16 atoms, 108 k-points, 4-point q-mesh, 2,048-point fine k- and q-mesh): 93 min on 60 vCPUs (Intel Xeon).", "Together these used 93 vCPU-hours."]}}